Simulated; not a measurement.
{"formula": "Fe9Ti3O16", "space_group": "Pnnm", "property": "Bader charges", "method": {"name": "r²SCAN+U (U = 2.5 eV on Fe and 1.4 eV on Ti), with Bader's analysis of the density", "program": "our DFT code", "known_error": "In our tests on over 100 crystals, our DFT code's and VASP's mean charges of an element differed by 0.01 e in the median, and by about 0.3 e at most, in perchlorates, where our DFT code's match a calculation with all the electrons."}, "notes": ["Sites are numbered by element in the order of the structure's list, and are given only where an element's atoms differ by 0.05 e or more.", "A Bader charge is not an oxidation state: in a salt it's usually smaller, and in an alloy it also counts how the atoms share the space.", "Our own script averages the atoms' charges, and gives any maximum of the density on a bond between two like atoms of a non-metal or metalloid to those atoms.", "The remaining notes are on the crystal's structure and ground state.", "In our tests on oxides, the gap in r²SCAN with a U missed measured ones by 0.5 eV on average, and was about as often too wide as too narrow.", "r²SCAN+U can choose the wrong magnetic order, or give one to a crystal that really has none."], "caution": "The crystal's structure or ground state is in some doubt; see the notes after the results.", "values": {"mean_charges_e": {"Fe": 1.55, "Ti": 2.36, "O": -1.31}, "charges_of_unlike_sites_e": {"Fe1": 1.47, "Fe2": 1.45, "Fe3": 1.83, "Fe4": 1.48, "O1": -1.3, "O2": -1.32, "O3": -1.3, "O4": -1.37, "O5": -1.31, "O6": -1.3}, "mean_basin_volumes_Å3": {"Fe": 9.8, "Ti": 6.8, "O": 12.6}}, "structure": {"cell": {"a": 8.637, "b": 11.988, "c": 5.984}, "sites": [["Fe", "2a", 0, 0, 0], ["Fe", "4g", 0.3692, 0.118, 0], ["Fe", "4g", 0.3631, 0.6288, 0], ["Fe", "8h", 0.2438, 0.8754, 0.2505], ["Ti", "2c", 0, 0.5, 0], ["Ti", "4g", 0.005, 0.2465, 0], ["O", "4g", 0.225, 0.7495, 0], ["O", "4g", 0.2292, 0.2588, 0], ["O", "4g", 0.2331, 0.5023, 0], ["O", "4g", 0.2317, 0.9885, 0], ["O", "8h", -0.0042, 0.6224, 0.2192], ["O", "8h", 0.0074, 0.1378, 0.242]], "relaxed_in": "r²SCAN+U (U = 2.5 eV on Fe and 1.4 eV on Ti)", "starting_structure": "a calculated one from the Materials Project"}, "ground_state": {"method": "r²SCAN+U", "program": "our DFT code", "energy_above_hull_meV_per_atom": 13, "magnetic_order": "ferrimagnetic"}, "notes_on_the_results": {"notes": ["The remaining notes are on the crystal's structure and ground state.", "The lowest calculated mixture of competing phases rests on the fitted energy of Fe, with which that metal's compounds are usually off by 0.1 eV for each of its atoms, and seldom by over 0.3. Alloys and other metal-rich compounds of Fe are left out in r²SCAN+U, and one of them might lower the mixture."]}, "run_times": {"this_property": ["Our DFT code, r²SCAN+U single point with Bader charges (56 atoms, 80 k-points, spin-polarised): 6.1 min on 16 vCPUs (Intel Xeon)."]}}